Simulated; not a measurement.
{"formula": "Ca3CuZn", "space_group": "C2/m", "property": "relaxed structure and formation energy", "method": {"name": "r²SCAN", "program": "dft", "known_error": "On alloys and other crystals with few anions or none in our tests, it missed measured formation enthalpies by 0.05 eV per atom and volumes by 1.5% on average. Its competing phases and elements may have used any of our builds. Put on one zero, their energies agreed within 0.13 meV per atom in nine of ten, but about one magnetic run in fifty ended in another state."}, "notes": ["A learned potential took the relaxation's first steps, and DFT finished it. No distortion of lower symmetry was looked for, except any that an order of spins or orbitals brings, so the crystal may be unstable against one.", "The hull is built from a list of measured and predicted phases of these elements, in the same method. Most of those were relaxed by a learned potential and then loosely by DFT, which in a few left the potential's cell as it was.", "In our tests the cohesive energies of 22 transition metals missed by 0.4 eV per atom on average, and a compound carries its elements' errors in proportion.", "The states at the Fermi level are averaged over about 0.1 eV.", "A label such as Ca1 counts that element's sites, in the structure's order.", "The formation energy is relative to fcc Ca, fcc Cu and hcp Zn.", "Our list of phases has no other structure of this formula, so none was compared."], "structure": {"cell": {"a": 10.423, "b": 6.617, "c": 8.947, "beta": 115.66}, "sites": [["Ca", "4i", 0.0145, 0, 0.2422], ["Ca", "4i", 0.295, 0, 0.6626], ["Ca", "4i", 0.3089, 0, 0.1395], ["Cu", "4g", 0, 0.3178, 0], ["Zn", "4h", 0, 0.3099, 0.5]], "relaxed_in": "r²SCAN", "before_relaxation": {"source": "a calculated one from the Alexandria database", "space_group": "C2/m", "cell": {"a": 10.503, "b": 6.648, "c": 8.936, "beta": 115.26}, "sites": [["Ca", "4i", 0.0131, 0, 0.2418], ["Ca", "4i", 0.2959, 0, 0.664], ["Ca", "4i", 0.3079, 0, 0.139], ["Cu", "4g", 0, 0.3144, 0], ["Zn", "4h", 0, 0.3055, 0.5]]}}, "values": {"formation_energy_eV_per_atom": -0.1, "energy_above_hull_meV_per_atom": 51, "cohesive_energy_eV_per_atom": 2.42, "band_gap_eV": 0.0, "states_at_fermi_level_per_eV_per_atom": 0.73, "unenhanced_sommerfeld_coefficient_mJ_per_K2_per_mol_of_atoms": 1.73, "density_g_per_cm3": 2.98, "volume_Å3_per_atom": 27.81, "magnetic_order": "none", "dimensions_of_bonding": 3, "is_polar": false, "nearest_neighbours_Å": {"Cu–Cu": 2.41, "Zn–Zn": 2.52, "Ca–Cu": 2.98}, "neighbours": {"Ca1": "2 Cu at 2.98 Å, 2 Zn at 3.14 Å and 8 Ca at 3.56 to 3.83 Å", "Ca2": "2 Cu at 3.09 Å, 4 Zn (2 at 3.31 and 2 at 3.45 Å) and 5 Ca at 3.63 to 3.76 Å", "Ca3": "4 Cu (2 at 3.02 and 2 at 3.59 Å), 2 Zn at 3.22 Å and 5 Ca at 3.56 to 3.83 Å", "Cu": "1 Cu at 2.41 Å and 8 Ca (6 at 2.98 to 3.09 and 2 at 3.59 Å)", "Zn": "1 Zn at 2.52 Å and 8 Ca at 3.14 to 3.45 Å"}, "lowest_mixture_of_other_formulas": [{"formula": "Ca2Cu", "space_group": "Pnma", "share_of_atoms": 0.6, "formation_energy_eV_per_atom": -0.084, "structure_is_from": "the Materials Project"}, {"formula": "CaZn", "space_group": "Pnma", "share_of_atoms": 0.4, "formation_energy_eV_per_atom": -0.252, "structure_is_by_analogy": true}], "energy_above_that_mixture_meV_per_atom": 51}, "notes_on_the_results": {"notes": ["No lower state came from starting with parallel or opposed spins."]}, "run_times": {"relaxation_and_ground_state": ["The learned potential PET-MAD, first guess at the structure, which DFT may not use (10 atoms): 13 s on 4 vCPUs (Intel Xeon).", "r²SCAN single point, 2 runs (10 atoms): 34 s (144 k-points, light settings) and 42 s (45 k-points, spin-polarised) on 4 vCPUs (Intel Xeon).", "r²SCAN single point, 9 runs (10 atoms): from 14 s to 43 s (both of those: 144 k-points, spin-polarised, light settings) on 16 vCPUs (Intel Xeon), summing to 3.4 min.", "r²SCAN relaxation, 2 runs (10 atoms): 17 s (144 k-points, 6 steps) and 35 s (320 k-points, 7 steps) on 16 vCPUs (Intel Xeon).", "r²SCAN single point with band energies (10 atoms, 168 k-points, bands at 214 k-points): 32 s on 16 vCPUs (Intel Xeon).", "Together these used 83 vCPU-minutes."]}}